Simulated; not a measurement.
{"material": "amorphous SiO₂/largely crystalline HfO₂ with an oxide layer of 75% Ga and 25% Tl", "family": "dipole layers between amorphous silica and largely crystalline hafnia", "design": {"dopant": "Tl", "codopant": "Ga", "share": 75}, "added_cations_1e14_per_cm2": {"Ga": 5.44, "Tl": 1.81}, "method": "Learned potentials made this structure. NEP89 quenched the two films, and PET-MAD relaxed them, and then, with every mass set to 25 u, melted the middle of the stack at 5000 K, held it at 3200 K for 4.5 ps, cooled it to 1400 K in 9 ps and then to 100 K, and relaxed it. r²SCAN at 500 eV (PAW, Γ point, dipole correction) then relaxed it for up to 12 steps, towards 0.12 eV/Å. Atoms tagged 0 stayed where the potentials put them, and those tagged 2 moved as one body. The undoped stacks' and crystalline oxides' values were calculated beforehand in the DFT code, with the same PAW files. A threshold shift is the vacuum step of a blank, which is the same stack with a layer of HfO₂, less this stack's.", "check_against_measurements": "This method missed its check: for six elements, differences between mean shifts were 0.32 V off, where 0.25 was allowed and predicting no change gives 0.44. That supports a large change's direction, and not its size. The other quantities are unchecked. No measured shift was compared for Ga. No measured shift was compared for Tl.", "limits": "There is no silicon channel, gate metal or fixed charge, and the layer was put at the interface by hand. The potentials have no explicit long-range electrostatics. PET-MAD's energies favour large dipoles more than r²SCAN's do, so it probably exaggerates differences between layers. The slab's free faces can set its gap. The melt's height is fixed by an assumed volume for each oxide, which the added thickness mostly repeats.", "note": "This is one small glass. Its step scatters from glass to glass by 0.6 to 1.2 V, depending on the layer, so only the mean of many is a prediction. A state's shares are as the DFT code divides it among the atoms, and another division would give other shares.", "zero_of_the_shifts": "The blank only adds HfO₂ to HfO₂, which should shift nothing, yet its vacuum step lies 0.26 ± 0.05 V from that of the stack with no layer, for an unknown cause. So the zero of these shifts is unsure by about that much, and those from the blank were mostly more negative than the measured ones.", "threshold_shift_of_all_cells_V": {"mean": -0.435, "standard_error": 0.077, "cells": 125, "mean_from_the_stack_with_no_layer": -0.174}, "r2SCAN": {"vacuum_step_hafnia_less_silica_eV": -2.14, "slab_gap_eV": 3.655, "highest_filled_state_shares": {"Si": 0.04, "O": 0.9, "Hf": 0.0, "Tl": 0.06, "Ga": 0.0}, "lowest_empty_state_shares": {"Si": 0.0, "O": 0.41, "Hf": 0.58, "Tl": 0.0, "Ga": 0.01}, "threshold_shift_V": 0.722, "largest_force_left_eV_per_angstrom": 0.088, "dopants": {"Ga": {"effective_coordination_number": 3.67, "oxygen_bond_angstrom": 1.829, "share_of_its_oxygens_on_Si": 0.39, "share_of_its_oxygens_on_Hf": 0.61}, "Tl": {"effective_coordination_number": 5.43, "oxygen_bond_angstrom": 2.836, "share_of_its_oxygens_on_Si": 0.69, "share_of_its_oxygens_on_Hf": 0.15}}, "Si_O_Si_bridges": 45, "oxygens_on_one_Si": 7, "O_O_bonds": 0}, "structure_from_the_learned_potentials": {"cell_angstrom": [10.5, 10.5, 29.0], "elements": "Si O O Si Si Si Si O O Si Si O Si O O O O O O Si O O Si O O O O Si O Si O Si O O O O O O Si O O O Si O Si O Si Si O Si O Si Si O O Si O O O O O O O Si O Si O O O O O O O O O Hf Hf Hf O O O Hf O Hf O Hf O Hf Hf Hf O O O Hf O O Hf Hf O O Hf Hf O O O Hf O O Hf O O Hf O O O O O Hf Hf O O Hf O O Hf O O Hf Hf O O O O O O O O O O O Hf O O O O Tl Ga Ga Ga O Ga Tl O O Ga Ga O O O O O O", "tags": "000110000011010101110110011001011111011101001111100011011110010010101010121212222212222122112112112121211122111211212122112212222111211211211122111111111111111111", "positions_angstrom": [[0.76, 0.581, 6.059], [4.452, 4.374, 8.225], [8.65, 3.185, 6.948], [4.596, 4.839, 11.945], [10.196, 3.489, 10.454], [4.683, 7.5, 6.759], [5.706, 1.906, 6.152], [0.191, 9.733, 6.766], [2.17, 0.05, 5.407], [8.631, 1.666, 6.359], [5.969, 7.249, 10.695], [4.418, 7.59, 10.473], [9.533, 9.768, 7.909], [2.597, 3.954, 15.049], [4.379, 6.017, 6.146], [1.064, 4.195, 11.049], [1.183, 1.844, 6.985], [1.534, 0.517, 11.56], [9.176, 3.716, 11.728], [8.002, 0.747, 12.74], [5.341, 3.475, 5.887], [5.502, 10.219, 9.716], [9.025, 3.504, 13.338], [3.704, 10.429, 7.662], [3.813, 7.754, 8.115], [4.145, 10.337, 12.01], [0.893, 6.718, 11.715], [9.352, 4.511, 7.552], [2.787, 3.875, 6.249], [1.887, 5.539, 11.196], [4.206, 8.718, 5.768], [1.029, 3.613, 15.322], [10.245, 10.099, 9.31], [0.021, 3.523, 14.052], [1.046, 2.096, 16.06], [6.561, 0.713, 11.984], [7.197, 1.58, 5.609], [6.354, 8.618, 11.536], [3.618, 3.377, 9.279], [5.842, 5.858, 11.543], [8.646, 0.603, 7.602], [4.129, 3.914, 10.714], [1.56, 3.396, 7.196], [2.054, 3.38, 8.741], [3.15, 7.448, 9.519], [3.146, 5.581, 12.261], [1.218, 8.299, 11.459], [2.61, 10.347, 12.592], [2.015, 8.469, 10.026], [7.62, 7.162, 7.908], [9.89, 1.242, 5.366], [4.726, 0.668, 8.692], [5.596, 10.088, 11.349], [5.124, 4.095, 13.259], [8.622, 8.436, 7.904], [10.49, 0.335, 10.79], [6.992, 6.994, 9.442], [3.893, 1.791, 9.5], [8.121, 4.649, 14.009], [9.582, 4.357, 9.148], [0.354, 4.46, 6.917], [10.392, 9.144, 11.507], [4.675, 0.869, 5.432], [4.265, 4.461, 6.601], [9.143, 0.649, 11.673], [3.661, 10.243, 6.037], [2.48, 5.98, 9.727], [8.454, 5.859, 7.323], [2.252, 8.732, 12.655], [5.608, 1.663, 7.769], [10.488, 1.954, 10.143], [6.298, 7.531, 7.02], [9.004, 7.236, 15.046], [6.528, 1.594, 23.632], [7.221, 6.689, 17.597], [5.089, 1.593, 22.106], [5.865, 1.73, 17.915], [10.345, 5.088, 22.102], [6.202, 10.342, 21.819], [8.972, 5.087, 23.57], [3.676, 6.848, 21.626], [10.34, 1.592, 22.103], [9.921, 3.305, 18.104], [5.087, 8.594, 22.111], [3.674, 10.346, 21.623], [7.675, 10.341, 23.204], [8.934, 3.333, 21.618], [3.354, 6.832, 19.543], [7.678, 6.84, 23.204], [7.678, 3.338, 23.202], [6.727, 8.911, 16.335], [6.186, 6.752, 14.482], [3.716, 8.598, 23.584], [0.812, 5.054, 18.404], [10.015, 5.168, 19.961], [8.928, 6.843, 21.619], [3.525, 10.406, 19.472], [8.843, 10.32, 19.55], [1.276, 8.593, 23.631], [2.156, 0.018, 17.485], [2.425, 6.843, 23.208], [8.514, 3.26, 19.479], [6.211, 3.341, 21.81], [10.017, 1.575, 19.972], [7.036, 1.258, 16.428], [3.338, 3.341, 19.576], [0.961, 3.34, 21.811], [6.533, 5.089, 23.631], [0.758, 1.676, 18.208], [4.821, 8.562, 19.989], [7.51, 5.186, 19.66], [2.427, 3.34, 23.205], [7.072, 3.392, 18.06], [1.936, 6.734, 18.102], [0.954, 6.842, 21.818], [10.088, 8.528, 19.912], [0.952, 10.344, 21.817], [8.688, 6.836, 19.439], [2.423, 10.344, 23.208], [8.968, 8.592, 23.574], [9.957, 6.844, 17.861], [5.925, 8.454, 18.217], [3.718, 1.593, 23.58], [3.683, 3.339, 21.622], [5.982, 5.08, 18.199], [6.203, 6.843, 21.82], [1.281, 5.09, 23.631], [10.339, 8.593, 22.104], [5.094, 5.09, 22.107], [2.258, 5.075, 19.918], [7.576, 8.664, 19.336], [10.102, 10.36, 17.979], [8.924, 10.343, 21.617], [4.8, 5.094, 19.933], [4.785, 1.663, 19.888], [6.528, 8.592, 23.634], [1.946, 3.406, 18.071], [4.204, 1.685, 16.205], [1.275, 1.596, 23.632], [7.502, 1.294, 19.279], [0.92, 8.647, 18.018], [2.231, 1.5, 19.652], [3.721, 5.091, 23.576], [8.968, 1.587, 23.577], [4.696, 6.854, 17.995], [8.659, 7.224, 12.547], [6.354, 4.933, 14.321], [10.435, 6.757, 15.961], [7.26, 10.375, 15.422], [2.58, 0.379, 14.106], [2.583, 0.869, 15.823], [3.384, 7.141, 14.664], [5.597, 4.566, 16.008], [4.542, 3.486, 17.946], [4.106, 3.501, 15.955], [7.356, 7.241, 15.746], [2.354, 8.752, 19.486], [1.051, 8.184, 16.095], [7.948, 10.035, 13.848], [5.021, 10.27, 18.061], [8.226, 2.105, 13.601], [0.524, 4.965, 16.2]]}, "structure_after_r2SCAN": {"cell_angstrom": [10.5, 10.5, 29.0], "elements": "Si O O Si Si Si Si O O Si Si O Si O O O O O O Si O O Si O O O O Si O Si O Si O O O O O O Si O O O Si O Si O Si Si O Si O Si Si O O Si O O O O O O O Si O Si O O O O O O O O O Hf Hf Hf O O O Hf O Hf O Hf O Hf Hf Hf O O O Hf O O Hf Hf O O Hf Hf O O O Hf O O Hf O O Hf O O O O O Hf Hf O O Hf O O Hf O O Hf Hf O O O O O O O O O O O Hf O O O O Tl Ga Ga Ga O Ga Tl O O Ga Ga O O O O O O", "tags": "000110000011010101110110011001011111011101001111100011011110010010101010121212222212222122112112112121211122111211212122112212222111211211211122111111111111111111", "positions_angstrom": [[0.76, 0.581, 6.059], [4.452, 4.374, 8.225], [8.65, 3.185, 6.948], [4.51, 4.856, 11.929], [10.16, 3.497, 10.436], [4.683, 7.5, 6.759], [5.706, 1.906, 6.152], [0.191, 9.733, 6.766], [2.17, 0.05, 5.407], [8.631, 1.666, 6.359], [5.931, 7.227, 10.684], [4.379, 7.562, 10.474], [9.533, 9.768, 7.909], [2.451, 4.104, 14.888], [4.379, 6.017, 6.146], [1.006, 4.216, 11.065], [1.183, 1.844, 6.985], [1.522, 0.531, 11.49], [9.066, 3.738, 11.638], [7.973, 0.786, 12.674], [5.341, 3.475, 5.887], [5.494, 10.19, 9.693], [8.902, 3.572, 13.24], [3.704, 10.429, 7.662], [3.813, 7.754, 8.115], [4.126, 10.318, 11.98], [0.84, 6.757, 11.678], [9.352, 4.511, 7.552], [2.787, 3.875, 6.249], [1.822, 5.566, 11.159], [4.206, 8.718, 5.768], [0.895, 3.76, 15.18], [10.256, 10.103, 9.295], [-0.1, 3.642, 13.916], [0.902, 2.238, 15.902], [6.526, 0.717, 11.942], [7.197, 1.58, 5.609], [6.314, 8.598, 11.529], [3.613, 3.37, 9.267], [5.792, 5.835, 11.538], [8.646, 0.603, 7.602], [4.058, 3.924, 10.713], [1.56, 3.396, 7.196], [2.054, 3.38, 8.741], [3.12, 7.453, 9.5], [3.08, 5.629, 12.225], [1.191, 8.333, 11.423], [2.585, 10.376, 12.53], [2.003, 8.495, 10.006], [7.62, 7.162, 7.908], [9.89, 1.242, 5.366], [4.726, 0.668, 8.692], [5.576, 10.07, 11.322], [4.989, 4.124, 13.277], [8.622, 8.436, 7.904], [10.475, 0.366, 10.751], [6.965, 6.981, 9.437], [3.907, 1.791, 9.514], [7.995, 4.719, 13.893], [9.582, 4.357, 9.148], [0.354, 4.46, 6.917], [10.364, 9.175, 11.495], [4.675, 0.869, 5.432], [4.265, 4.461, 6.601], [9.112, 0.682, 11.614], [3.661, 10.243, 6.037], [2.414, 5.998, 9.69], [8.454, 5.859, 7.323], [2.211, 8.766, 12.63], [5.608, 1.663, 7.769], [10.477, 1.973, 10.119], [6.298, 7.531, 7.02], [8.819, 7.324, 14.882], [6.268, 1.758, 23.438], [7.022, 6.86, 17.435], [4.83, 1.757, 21.913], [5.64, 1.892, 17.721], [10.086, 5.252, 21.908], [5.943, 10.506, 21.626], [8.713, 5.251, 23.377], [3.417, 7.012, 21.433], [10.08, 1.756, 21.91], [9.698, 3.46, 17.917], [4.828, 8.758, 21.918], [3.415, 10.51, 21.43], [7.416, 10.505, 23.01], [8.675, 3.496, 21.425], [3.137, 6.997, 19.346], [7.418, 7.004, 23.011], [7.419, 3.501, 23.008], [6.574, 9.09, 16.183], [6.011, 6.883, 14.335], [3.457, 8.762, 23.39], [0.596, 5.217, 18.241], [9.778, 5.321, 19.779], [8.668, 7.006, 21.426], [3.295, 10.565, 19.272], [8.61, 10.482, 19.357], [1.016, 8.757, 23.438], [1.973, 0.172, 17.345], [2.166, 7.006, 23.015], [8.296, 3.419, 19.29], [5.952, 3.505, 21.617], [9.786, 1.73, 19.785], [6.883, 1.434, 16.283], [3.116, 3.509, 19.38], [0.702, 3.504, 21.618], [6.274, 5.253, 23.438], [0.538, 1.836, 18.036], [4.592, 8.722, 19.798], [7.284, 5.349, 19.481], [2.168, 3.504, 23.012], [6.841, 3.542, 17.914], [1.716, 6.901, 17.928], [0.695, 7.006, 21.624], [9.859, 8.688, 19.716], [0.693, 10.507, 21.624], [8.453, 6.993, 19.239], [2.164, 10.508, 23.014], [8.709, 8.756, 23.381], [9.741, 6.973, 17.68], [5.71, 8.624, 18.029], [3.459, 1.757, 23.387], [3.424, 3.503, 21.429], [5.77, 5.247, 18.014], [5.944, 7.007, 21.627], [1.022, 5.254, 23.438], [10.08, 8.757, 21.91], [4.835, 5.254, 21.914], [2.03, 5.241, 19.738], [7.347, 8.829, 19.165], [9.876, 10.525, 17.781], [8.665, 10.507, 21.424], [4.568, 5.261, 19.747], [4.552, 1.83, 19.69], [6.269, 8.756, 23.441], [1.716, 3.561, 17.908], [4.055, 1.85, 16.052], [1.016, 1.76, 23.439], [7.275, 1.44, 19.099], [0.697, 8.816, 17.846], [1.998, 1.657, 19.479], [3.462, 5.255, 23.383], [8.709, 1.751, 23.383], [4.484, 7.028, 17.799], [8.66, 7.286, 12.363], [6.256, 5.075, 14.206], [10.261, 6.891, 15.798], [7.201, 10.551, 15.319], [2.527, 0.46, 14.019], [2.436, 1.018, 15.7], [3.281, 7.242, 14.585], [5.47, 4.734, 15.883], [4.313, 3.673, 17.748], [3.993, 3.659, 15.718], [7.179, 7.422, 15.58], [2.128, 8.911, 19.317], [0.828, 8.352, 15.936], [7.956, 10.099, 13.807], [4.808, 10.429, 17.874], [8.156, 2.153, 13.533], [0.37, 5.106, 16.041]]}, "run_times": ["melt and quench of 2 cells with the learned potential PET-MAD, 64 runs (162 atoms): 3,101 to 7,456 s each on 4 vCPUs (AMD EPYC, Intel Xeon).", "r²SCAN relaxation, 126 runs (162 atoms): 112 to 1,014 s each on 16 vCPUs (AMD EPYC, Intel Xeon).", "HSE06 single point, 4 runs (162 atoms): 435 to 557 s each on 16 vCPUs (AMD EPYC)."]}